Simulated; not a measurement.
{"formula": "GdB6", "space_group": "Pm-3m", "property": "a calculation that gave no result", "of": "an insulator's band gap by Slater's half-occupation idea, a semilocal stand-in for GW", "method": {"name": "the DFT-1/2 method, starting from the crystal as relaxed in HSE06", "program": "Our DFT code for the ground state", "in_general": "Ferreira, Marques and Teles's method (2008) adds to PBEsol the change in an atom's potential on losing half an electron, cut off to give the widest gap. It is self-consistent, without spin–orbit coupling. Against Tran and Blaha's measured gaps (2017), ours average 0.3 eV too wide for 32 semiconductors (at worst 1.0), and too narrow for five wide-gap oxides (0.5), seven wide-gap halides (1.0), and copper(I) oxide and halides (0.9). Quantum ESPRESSO 7.5's atomic code gives that change in the potential, and VASP the levels. Our own scripts trim the change, add it to the PAW data, choose the shells and radii, and find the band edges."}, "notes": ["Its times may leave out other runs that it had begun."], "structure": {"cell": {"a": 4.094}, "sites": [["Gd", "1a", 0, 0, 0], ["B", "6f", 0.1996, 0.5, 0.5]], "relaxed_in": "HSE06", "starting_structure": "a measured one from the Crystallography Open Database"}, "notes_on_the_results": {"notes": ["PBEsol-1/2 corrects the shells at the top of the valence bands, and the crystal is plainly a metal, which has no such top."]}}